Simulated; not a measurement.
{"formula": "Cs3Sb2Br9", "space_group": "P-3m1", "property": "Bader charges", "method": {"name": "r²SCAN+rVV10, with Bader's analysis of the density", "program": "our DFT code", "known_error": "In our tests on over 100 crystals, our DFT code's and VASP's mean charges of an element differed by 0.01 e in the median, and by about 0.3 e at most, in perchlorates, where our DFT code's match a calculation with all the electrons."}, "notes": ["Sites are numbered by element in the order of the structure's list, and are given only where an element's atoms differ by 0.05 e or more.", "A Bader charge is not an oxidation state: in a salt it's usually smaller, and in an alloy it also counts how the atoms share the space.", "Our own script averages the atoms' charges, and gives any maximum of the density on a bond between two like atoms of a non-metal or metalloid to those atoms.", "The values leave out spin–orbit coupling.", "The remaining notes are on the crystal's structure and ground state.", "The gap of a halide in r²SCAN+rVV10 is typically 25 to 35% too narrow, by our tests.", "With spin–orbit coupling a gap in r²SCAN+rVV10 is usually too narrow, so it needn't be nearer the real one than the gap without."], "structure": {"cell": {"a": 7.829, "c": 9.668}, "sites": [["Cs", "1a", 0, 0, 0], ["Cs", "2d", "1/3", "2/3", 0.3305], ["Sb", "2d", "1/3", "2/3", 0.8087], ["Br", "3e", 0.5, 0, 0], ["Br", "6i", 0.1676, 0.8324, 0.6602]], "relaxed_in": "r²SCAN+rVV10", "starting_structure": "a measured one from the Crystallography Open Database"}, "values": {"mean_charges_e": {"Cs": 0.87, "Sb": 1.4, "Br": -0.6}, "charges_of_unlike_sites_e": {"Br1": -0.65, "Br2": -0.58}, "mean_basin_volumes_Å3": {"Cs": 40.0, "Sb": 19.9, "Br": 39.2}}, "ground_state": {"method": "r²SCAN+rVV10", "program": "our DFT code", "energy_above_hull_meV_per_atom": 0, "magnetic_order": "none"}, "run_times": {"this_property": ["Our DFT code, r²SCAN+rVV10 single point with Bader charges (14 atoms, 100 k-points): 28 s on 4 vCPUs (AMD EPYC)."]}}